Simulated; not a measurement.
{"formula": "Na2BrF8", "space_group": "C2/m", "property": "Bader charges", "method": {"name": "r²SCAN, with Bader's analysis of the density", "program": "our DFT code", "known_error": "In our tests on over 100 crystals, our DFT code's and VASP's mean charges of an element differed by 0.01 e in the median, and by about 0.3 e at most, in perchlorates, where our DFT code's match a calculation with all the electrons."}, "notes": ["Sites are numbered by element in the order of the structure's list, and are given only where an element's atoms differ by 0.05 e or more.", "A Bader charge is not an oxidation state: in a salt it's usually smaller, and in an alloy it also counts how the atoms share the space.", "Our own script averages the atoms' charges, and gives any maximum of the density on a bond between two like atoms of a non-metal or metalloid to those atoms.", "The remaining notes are on the crystal's structure and ground state.", "Where the moments lie on non-metals, the gap in r²SCAN can be far narrower than a hybrid functional's.", "r²SCAN can choose the wrong magnetic order, or give one to a crystal that really has none."], "caution": "The crystal's structure or ground state is in some doubt; see the notes after the results.", "structure": {"cell": {"a": 9.691, "b": 7.3, "c": 4.703, "beta": 112.41}, "sites": [["Na", "4i", 0.3359, 0, 0.6661], ["Br", "2a", 0, 0, 0], ["F", "4i", 0.1226, 0, 0.7777], ["F", "4i", 0.4245, 0, 0.2844], ["F", "8j", 0.1257, 0.1796, 0.2592]], "relaxed_in": "r²SCAN", "starting_structure": "a calculated one from the Alexandria database"}, "values": {"mean_charges_e": {"Na": 0.92, "Br": 2.45, "F": -0.54}, "charges_of_unlike_sites_e": {"F1": -0.56, "F2": -0.46, "F3": -0.57}, "mean_basin_volumes_Å3": {"Na": 8.4, "Br": 9.0, "F": 15.9}}, "ground_state": {"method": "r²SCAN", "program": "our DFT code", "energy_above_hull_meV_per_atom": 35, "magnetic_order": "ferromagnetic", "kind_of_order_is_decided_in_this_method": false}, "notes_on_the_results": {"notes": ["The remaining notes are on the crystal's structure and ground state.", "The magnetic order is undecided, since the lowest states are too close to rank with confidence."]}, "run_times": {"this_property": ["Our DFT code, r²SCAN single point with Bader charges (11 atoms, 256 k-points, spin-polarised): 14 s on 16 vCPUs (Intel Xeon)."]}}